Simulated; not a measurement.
{"material": "Mo₂C on Si(110)", "family": "metallic compounds on silicon and germanium", "design": {"semiconductor": "Si", "face": "(110)", "contact": "Mo2C"}, "name": "Mo₂C on Si(110)", "semiconductor": "Si", "semiconductor_face": "(110)", "contact": "Mo2C", "contact_structure": "ζ-Fe₂N type", "contact_space_group": "Pbcn", "spin": "none, so any magnetic order is left out", "terminating_element": null, "segregated_element": null, "method": "Periodic cells of alternating semiconductor and contact, each with two interfaces and its own orientation of the contact, which takes the strain. The learned potential PET-MAD chose each cell's endings and arrangement. Our DFT code then relaxed all but the semiconductor's middle in r²SCAN (PAW, 480 eV). A barrier joins r²SCAN's Fermi level to the bulk's HSE06 band edges through the electrostatic potential in that middle, with spin–orbit coupling in the valence edge. It and the interface energy are means of the cell's two interfaces. The interface energy is against the bulk semiconductor and the strained contact, whose strain energy is the learned potential's, at the chemical potentials given, which are in the middle of any range that is left free, and against the pure element for any added atoms. That with no reservoir has each cell at the potentials that favour it least, of those that the two crystals allow. A relaxation has settled once its forces are under 0.12 eV/Å and the next step promises under 0.03 eV, or once they are under 0.35 eV/Å and two steps have gained under 0.03 eV.", "check_against_measurements": {"summary": "This method failed its comparison with measurements on such contacts. Against published barriers of 12 compound contacts on Si and Ge, half of them sputtered nitrides and most with one reading, it was 0.30 eV off (root mean square). The difference between two contacts was 0.36 eV off, which is worse than the 0.26 eV of predicting none, and had the right sign in only 7 of 18 pairs that differ by 0.2 eV or more. Three of the nitrides, including the worst miss, had an amorphous layer at the interface, which the calculation lacks, but it fails without them too. SiGe and interface energies are unchecked. So these values are this method's, and aren't known to be a real contact's.", "properties": {}}, "notes": ["every interface is clean and at 0 K; the search lets the outer 3 to 4 Å of each crystal mix, which for a reactive metal can take up most or all of the contact, as that may be only 11 Å thick", "the search is short and can miss the lowest arrangement, and the barriers have no image lowering or band bending", "the k-mesh is shifted to leave out the zone's centre, so states at a band's very edge aren't sampled; a negative barrier means that the Fermi level lies in the band, and its size is rough", "VASP supplied the band edges' small steps from the k-mesh to the true extrema, and the spin–orbit shift"], "electron_barrier_eV": 0.41, "hole_barrier_eV": 0.71, "hse06_band_gap_eV": 1.12, "interface_energy_J_per_m2": 1.05, "interface_energy_with_no_reservoir_J_per_m2": 1.19, "values_are": "means over the cells", "cells_without_a_result": 0, "barrier_standard_error_eV": 0.13, "barrier_standard_error_is": "from these cells' scatter", "chemical_potentials_against_the_elements_eV": {"Si": 0.0, "Mo": -0.13, "C": -0.26}, "cells": [{"contact_face": "(110)", "contact_strains_percent": [4.4, 0.2], "area_angstrom2": 41.8, "formula": "C12Mo28Si52", "electron_barrier_eV": 0.54, "hole_barrier_eV": 0.58, "interface_energy_J_per_m2": 0.92, "k_mesh": [6, 4, 1], "largest_force_eV_per_angstrom": 0.103, "relaxation_settled": true, "thickest_mixed_layer_angstrom": 0.0, "contact_atoms": 40, "contact_atoms_over_3.6_angstrom_from_the_semiconductors": 18, "structure_from_the_learned_potential": {"lattice_angstrom": [[0.0, 5.44, 0.0], [-7.693, 0.0, 0.0], [0.943, 2.706, 36.563]], "species": ["Mo", "C", "Mo", "C", "Mo", "Mo", "C", "C", "Mo", "Mo", "Mo", "Mo", "Si", "Si", "Si", "Si", "Si", "Si", "Si", "Si", "Si", "Si", "Si", "Si", "Si", "Si", "Si", "Si", "Si", "Si", "Si", "Si", "Si", "Si", "Si", "Si", "Si", "Si", "Si", "Si", "Si", "Si", "Si", "Si", "Si", "Si", "Si", "Si", "Si", "Si", "Si", "Si", "Si", "Si", "Si", "Si", "Si", "Si", "Si", "Si", "Si", "Si", "Si", "Si", "Mo", "Mo", "Mo", "Mo", "C", "C", "Mo", "Mo", "C", "C", "Mo", "Mo", "Mo", "Mo", "Mo", "Mo", "Mo", "Mo", "C", "C", "C", "C", "Mo", "Mo", "Mo", "Mo", "Mo", "Mo"], "cartesian_positions_angstrom": [[-2.059, 0.233, -15.098], [-3.97, 1.101, -15.111], [-5.898, 1.982, -15.048], [-0.117, 1.095, -15.108], [-4.752, 4.664, -14.23], [-0.877, 2.915, -14.207], [-6.644, 3.757, -14.146], [-2.751, 3.903, -14.15], [-3.475, 2.067, -13.282], [-7.404, 0.119, -13.281], [-2.459, 4.948, -12.385], [-6.333, 2.677, -12.255], [-5.116, 0.504, -12.152], [-1.228, 1.818, -11.884], [-4.295, 3.653, -11.332], [-0.375, 4.142, -11.213], [-5.865, 1.505, -9.816], [-3.875, 5.492, -9.731], [-1.855, 1.311, -9.626], [-7.651, 5.45, -9.342], [-5.739, 2.709, -7.739], [-1.941, 2.747, -7.737], [-3.859, 4.119, -7.759], [-7.666, 4.026, -7.557], [-5.748, 1.361, -5.79], [-1.937, 1.375, -5.795], [-3.842, -0.006, -5.787], [0.002, 0.024, -5.723], [-3.846, 4.08, -3.846], [0.0, 4.08, -3.846], [-1.923, 2.72, -3.846], [-5.77, 2.72, -3.846], [-1.923, 1.36, -1.923], [-5.77, 1.36, -1.923], [0.0, 0.0, -1.923], [-3.846, 0.0, -1.923], [0.0, 4.08, 0.0], [-3.846, 4.08, 0.0], [-5.77, 2.72, 0.0], [-1.923, 2.72, 0.0], [-5.77, 1.36, 1.923], [-1.923, 1.36, 1.923], [-3.846, 0.0, 1.923], [0.0, 0.0, 1.923], [-3.846, 4.08, 3.846], [0.0, 4.08, 3.846], [-1.923, 2.72, 3.846], [-5.77, 2.72, 3.846], [-1.91, 1.374, 5.796], [-5.791, 1.36, 5.791], [-0.005, -0.007, 5.785], [-3.849, 0.022, 5.722], [-3.873, 4.018, 7.55], [-7.68, 4.114, 7.755], [-1.906, 2.743, 7.74], [-5.801, 2.705, 7.739], [-3.891, 5.435, 9.339], [-1.994, 1.296, 9.621], [-7.666, 5.478, 9.729], [-5.671, 1.495, 9.811], [-3.471, 4.126, 11.207], [-7.245, 3.63, 11.324], [-2.62, 1.8, 11.881], [-6.427, 0.48, 12.143], [-5.204, 2.657, 12.251], [-1.382, 4.932, 12.378], [-4.138, 0.094, 13.275], [-0.371, 2.05, 13.275], [-4.903, 3.737, 14.143], [-1.1, 3.884, 14.145], [-2.976, 2.897, 14.208], [-6.795, 4.651, 14.23], [-3.734, 1.076, 15.104], [-7.576, 1.085, 15.106], [-5.646, 1.963, 15.044], [-1.793, 0.214, 15.092], [-4.462, 4.723, 16.0], [-0.627, 2.881, 15.993], [-3.225, 2.054, 16.907], [-7.059, 0.114, 16.91], [-2.055, 4.736, 17.806], [-5.907, 2.87, 17.794], [-0.125, 3.796, 17.837], [-3.974, 3.811, 17.845], [-2.784, 1.075, 18.72], [-6.628, 1.094, 18.717], [-0.856, 2.015, 18.748], [-4.696, 0.149, 18.765], [-7.38, 4.775, 19.654], [-3.546, 2.829, 19.655], [-6.138, 2.007, 20.56], [-2.283, 0.167, 20.569]]}, "structure_relaxed_in_r2scan": {"lattice_angstrom": [[0.0, 5.44, 0.0], [-7.693, 0.0, 0.0], [0.984, 2.702, 36.619]], "species": ["Mo", "C", "Mo", "C", "Mo", "Mo", "C", "C", "Mo", "Mo", "Mo", "Mo", "Si", "Si", "Si", "Si", "Si", "Si", "Si", "Si", "Si", "Si", "Si", "Si", "Si", "Si", "Si", "Si", "Si", "Si", "Si", "Si", "Si", "Si", "Si", "Si", "Si", "Si", "Si", "Si", "Si", "Si", "Si", "Si", "Si", "Si", "Si", "Si", "Si", "Si", "Si", "Si", "Si", "Si", "Si", "Si", "Si", "Si", "Si", "Si", "Si", "Si", "Si", "Si", "Mo", "Mo", "Mo", "Mo", "C", "C", "Mo", "Mo", "C", "C", "Mo", "Mo", "Mo", "Mo", "Mo", "Mo", "Mo", "Mo", "C", "C", "C", "C", "Mo", "Mo", "Mo", "Mo", "Mo", "Mo"], "cartesian_positions_angstrom": [[-2.058, 0.219, -15.129], [-3.961, 1.111, -15.116], [-5.901, 2.009, -15.1], [-0.103, 1.086, -15.115], [-4.728, 4.655, -14.179], [-0.847, 2.904, -14.206], [-6.633, 3.766, -14.174], [-2.74, 3.891, -14.192], [-3.446, 2.054, -13.328], [-7.376, 0.145, -13.303], [-2.457, 4.967, -12.411], [-6.353, 2.658, -12.256], [-5.053, 0.557, -12.133], [-1.185, 1.823, -11.878], [-4.299, 3.695, -11.392], [-0.363, 4.166, -11.245], [-5.888, 1.509, -9.823], [-3.9, 5.474, -9.722], [-1.877, 1.313, -9.636], [-7.664, 5.436, -9.365], [-5.745, 2.692, -7.744], [-1.955, 2.746, -7.741], [-3.874, 4.119, -7.74], [-7.673, 4.022, -7.567], [-5.757, 1.359, -5.79], [-1.946, 1.375, -5.797], [-3.85, -0.005, -5.78], [-0.006, 0.019, -5.731], [-3.846, 4.08, -3.846], [0.0, 4.08, -3.846], [-1.923, 2.72, -3.846], [-5.77, 2.72, -3.846], [-1.923, 1.36, -1.923], [-5.77, 1.36, -1.923], [0.0, 0.0, -1.923], [-3.846, 0.0, -1.923], [0.0, 4.08, 0.0], [-3.846, 4.08, 0.0], [-5.77, 2.72, 0.0], [-1.923, 2.72, 0.0], [-5.77, 1.36, 1.923], [-1.923, 1.36, 1.923], [-3.846, 0.0, 1.923], [0.0, 0.0, 1.923], [-3.846, 4.08, 3.846], [0.0, 4.08, 3.846], [-1.923, 2.72, 3.846], [-5.77, 2.72, 3.846], [-1.904, 1.371, 5.794], [-5.786, 1.355, 5.786], [-0.001, -0.008, 5.779], [-3.844, 0.018, 5.729], [-3.873, 4.016, 7.56], [-7.672, 4.112, 7.737], [-1.899, 2.741, 7.738], [-5.801, 2.687, 7.739], [-3.885, 5.429, 9.358], [-1.978, 1.305, 9.628], [-7.649, 5.466, 9.717], [-5.66, 1.502, 9.816], [-3.495, 4.154, 11.234], [-7.252, 3.68, 11.383], [-2.675, 1.809, 11.869], [-6.497, 0.544, 12.124], [-5.197, 2.645, 12.246], [-1.401, 4.953, 12.401], [-4.176, 0.13, 13.292], [-0.413, 2.039, 13.318], [-4.918, 3.751, 14.164], [-1.12, 3.875, 14.181], [-3.012, 2.888, 14.195], [-6.824, 4.638, 14.167], [-3.756, 1.07, 15.105], [-7.59, 1.094, 15.106], [-5.651, 1.992, 15.088], [-1.8, 0.203, 15.118], [-4.48, 4.718, 16.024], [-0.65, 2.896, 16.029], [-3.212, 2.041, 16.919], [-7.052, 0.147, 16.918], [-2.034, 4.732, 17.845], [-5.895, 2.873, 17.834], [-0.089, 3.812, 17.856], [-3.941, 3.802, 17.857], [-2.783, 1.092, 18.752], [-6.622, 1.082, 18.752], [-0.837, 2.01, 18.763], [-4.669, 0.152, 18.778], [-7.353, 4.761, 19.689], [-3.514, 2.865, 19.691], [-6.086, 1.996, 20.586], [-2.223, 0.174, 20.579]]}}, {"contact_face": "(100)", "contact_strains_percent": [4.4, -4.7], "area_angstrom2": 62.8, "formula": "C24Mo59Si79", "electron_barrier_eV": 0.28, "hole_barrier_eV": 0.84, "interface_energy_J_per_m2": 1.18, "k_mesh": [6, 2, 1], "largest_force_eV_per_angstrom": 0.056, "relaxation_settled": true, "thickest_mixed_layer_angstrom": 0.6, "contact_atoms": 83, "contact_atoms_over_3.6_angstrom_from_the_semiconductors": 56, "structure_from_the_learned_potential": {"lattice_angstrom": [[0.0, 5.44, 0.0], [-11.539, 0.0, 0.0], [1.094, -2.699, 41.598]], "species": ["Mo", "Mo", "Mo", "Mo", "Mo", "Mo", "Mo", "Mo", "C", "C", "C", "C", "Mo", "Mo", "Mo", "Mo", "Mo", "Mo", "Mo", "Mo", "Si", "Si", "Si", "Si", "Si", "Si", "Si", "Mo", "Si", "Si", "Si", "Si", "Si", "Si", "Si", "Si", "Si", "Si", "Si", "Si", "Si", "Si", "Si", "Si", "Si", "Si", "Si", "Si", "Si", "Si", "Si", "Si", "Si", "Si", "Si", "Si", "Si", "Si", "Si", "Si", "Si", "Si", "Si", "Si", "Si", "Si", "Si", "Si", "Si", "Si", "Si", "Si", "Si", "Si", "Si", "Si", "Si", "Si", "Si", "Si", "Si", "Si", "Si", "Si", "Si", "Si", "Si", "Si", "Si", "Si", "Si", "Si", "Si", "Si", "Mo", "Mo", "Si", "Si", "Si", "Si", "Si", "Si", "Mo", "Mo", "Mo", "Mo", "Mo", "Mo", "Mo", "Mo", "C", "C", "C", "C", "Mo", "Mo", "Mo", "Mo", "Mo", "Mo", "Mo", "Mo", "C", "C", "C", "C", "Mo", "Mo", "Mo", "Mo", "Mo", "Mo", "Mo", "Mo", "C", "C", "C", "C", "Mo", "Mo", "Mo", "Mo", "Mo", "Mo", "Mo", "Mo", "C", "C", "C", "C", "Mo", "Mo", "Mo", "Mo", "Mo", "Mo", "Mo", "Mo", "C", "C", "C", "C"], "cartesian_positions_angstrom": [[-4.277, 4.606, -16.046], [-2.866, 1.902, -16.061], [-8.622, 1.908, -16.028], [-10.046, 4.639, -16.009], [-1.409, 4.556, -16.057], [-11.464, 1.869, -16.046], [-7.174, 4.546, -16.023], [-5.729, 1.82, -16.005], [-2.81, 0.165, -14.897], [-4.323, 2.842, -14.842], [-8.552, 0.154, -14.839], [-10.079, 2.905, -14.831], [-1.067, 0.678, -13.755], [-6.861, 0.628, -13.68], [-2.989, 3.92, -13.659], [-5.918, 3.398, -13.603], [-0.263, 3.321, -13.596], [-9.832, 1.236, -13.577], [-8.911, 4.011, -13.472], [-3.91, 1.242, -13.475], [-7.897, 2.201, -12.1], [-10.918, 5.066, -12.02], [-2.013, 2.294, -11.97], [-4.674, 4.864, -11.952], [-5.548, 1.855, -11.678], [-7.247, 4.594, -11.644], [-10.26, 2.671, -11.574], [-1.997, 5.098, -11.537], [-1.917, 1.448, -9.694], [-0.007, 0.019, -9.664], [-3.836, 5.332, -9.639], [-9.659, 1.455, -9.617], [-7.672, 0.081, -9.538], [-5.684, 1.324, -9.443], [0.007, 4.079, -7.738], [-1.914, 2.715, -7.708], [-7.708, 4.092, -7.679], [-3.815, 4.067, -7.679], [-9.619, 2.736, -7.664], [-5.756, 2.78, -7.64], [-1.906, 1.353, -5.778], [-9.622, 1.355, -5.762], [-5.767, 1.361, -5.761], [0.001, -0.014, -5.786], [-7.695, 0.009, -5.758], [-3.834, 0.01, -5.77], [0.0, 4.08, -3.846], [-7.693, 4.08, -3.846], [-3.846, 4.08, -3.846], [-9.616, 2.72, -3.846], [-5.77, 2.72, -3.846], [-1.923, 2.72, -3.846], [-9.616, 1.36, -1.923], [-5.77, 1.36, -1.923], [-1.923, 1.36, -1.923], [-7.693, 0.0, -1.923], [-3.846, 0.0, -1.923], [0.0, 0.0, -1.923], [-7.693, 4.08, 0.0], [-3.846, 4.08, 0.0], [0.0, 4.08, 0.0], [-5.77, 2.72, 0.0], [-1.923, 2.72, 0.0], [-9.616, 2.72, 0.0], [-5.77, 1.36, 1.923], [-1.923, 1.36, 1.923], [-9.616, 1.36, 1.923], [-3.846, 0.0, 1.923], [0.0, 0.0, 1.923], [-7.693, 0.0, 1.923], [-3.846, 4.08, 3.846], [0.0, 4.08, 3.846], [-7.693, 4.08, 3.846], [-1.923, 2.72, 3.846], [-9.616, 2.72, 3.846], [-5.77, 2.72, 3.846], [-1.929, 1.356, 5.778], [-9.624, 1.35, 5.756], [-5.765, 1.355, 5.766], [-0.009, 0.004, 5.77], [-7.695, 0.003, 5.761], [-3.848, -0.006, 5.778], [-7.703, 4.038, 7.647], [-9.619, 2.712, 7.667], [-11.531, 4.072, 7.685], [-1.939, 2.738, 7.696], [-5.775, 2.724, 7.684], [-3.858, 4.078, 7.71], [-7.703, 5.38, 9.536], [-5.795, 1.322, 9.558], [-9.595, 1.362, 9.58], [-3.872, 5.414, 9.642], [-0.082, 5.35, 9.665], [-1.879, 1.545, 9.705], [-11.296, 1.874, 11.459], [-2.036, 5.238, 11.536], [-7.64, 4.49, 11.702], [-8.736, 2.134, 11.748], [-6.151, 1.996, 11.76], [-10.858, 4.668, 11.787], [-4.505, 4.655, 11.79], [-2.145, 2.638, 11.862], [-6.043, 3.78, 13.554], [-4.564, 1.04, 13.59], [-7.576, 0.933, 13.612], [-9.036, 3.755, 13.624], [-10.351, 1.025, 13.668], [-0.45, 3.717, 13.722], [-1.762, 1.034, 13.808], [-3.147, 3.825, 13.805], [-6.035, 0.124, 14.781], [-4.633, 2.802, 14.823], [-10.411, 2.798, 14.868], [-0.284, 0.088, 14.9], [-7.548, 4.582, 15.948], [-6.07, 1.889, 15.983], [-8.897, 1.864, 15.998], [-3.168, 1.882, 16.04], [-4.665, 4.607, 16.028], [-1.793, 4.602, 16.062], [-10.418, 4.563, 16.054], [-0.262, 1.867, 16.099], [-7.515, 2.834, 17.207], [-1.752, 2.819, 17.25], [-3.21, 0.109, 17.247], [-8.936, 0.101, 17.205], [-4.67, 1.07, 18.391], [-10.413, 1.048, 18.388], [-6.05, 3.775, 18.377], [-0.272, 3.768, 18.409], [-7.537, 1.067, 18.425], [-1.783, 1.062, 18.466], [-3.164, 3.787, 18.456], [-8.918, 3.787, 18.43], [-4.647, 2.825, 19.61], [-10.391, 2.818, 19.605], [-6.072, 0.1, 19.599], [-0.293, 0.102, 19.611], [-7.544, 4.588, 20.769], [-1.774, 4.584, 20.776], [-3.166, 1.867, 20.774], [-8.921, 1.866, 20.77], [-4.663, 4.588, 20.824], [-10.42, 4.585, 20.826], [-6.048, 1.861, 20.83], [-0.271, 1.868, 20.825], [-7.522, 2.828, 21.992], [-1.756, 2.825, 21.988], [-3.186, 0.104, 21.988], [-8.944, 0.11, 21.991], [-4.664, 1.055, 23.151], [-10.421, 1.058, 23.159], [-6.045, 3.781, 23.157], [-0.269, 3.772, 23.15], [-7.549, 1.074, 23.222], [-1.791, 1.074, 23.215], [-3.151, 3.79, 23.219], [-8.898, 3.807, 23.232], [-4.654, 2.811, 24.364], [-10.401, 2.825, 24.355], [-6.056, 0.089, 24.372], [-0.294, 0.088, 24.346]]}, "structure_relaxed_in_r2scan": {"lattice_angstrom": [[0.0, 5.44, 0.0], [-11.539, 0.0, 0.0], [1.152, -2.776, 41.514]], "species": ["Mo", "Mo", "Mo", "Mo", "Mo", "Mo", "Mo", "Mo", "C", "C", "C", "C", "Mo", "Mo", "Mo", "Mo", "Mo", "Mo", "Mo", "Mo", "Si", "Si", "Si", "Si", "Si", "Si", "Si", "Mo", "Si", "Si", "Si", "Si", "Si", "Si", "Si", "Si", "Si", "Si", "Si", "Si", "Si", "Si", "Si", "Si", "Si", "Si", "Si", "Si", "Si", "Si", "Si", "Si", "Si", "Si", "Si", "Si", "Si", "Si", "Si", "Si", "Si", "Si", "Si", "Si", "Si", "Si", "Si", "Si", "Si", "Si", "Si", "Si", "Si", "Si", "Si", "Si", "Si", "Si", "Si", "Si", "Si", "Si", "Si", "Si", "Si", "Si", "Si", "Si", "Si", "Si", "Si", "Si", "Si", "Si", "Mo", "Mo", "Si", "Si", "Si", "Si", "Si", "Si", "Mo", "Mo", "Mo", "Mo", "Mo", "Mo", "Mo", "Mo", "C", "C", "C", "C", "Mo", "Mo", "Mo", "Mo", "Mo", "Mo", "Mo", "Mo", "C", "C", "C", "C", "Mo", "Mo", "Mo", "Mo", "Mo", "Mo", "Mo", "Mo", "C", "C", "C", "C", "Mo", "Mo", "Mo", "Mo", "Mo", "Mo", "Mo", "Mo", "C", "C", "C", "C", "Mo", "Mo", "Mo", "Mo", "Mo", "Mo", "Mo", "Mo", "C", "C", "C", "C"], "cartesian_positions_angstrom": [[-4.288, 4.619, -16.082], [-2.946, 1.943, -16.074], [-8.704, 1.945, -16.063], [-10.033, 4.68, -16.056], [-1.407, 4.576, -15.989], [-11.554, 1.873, -15.983], [-7.156, 4.571, -15.954], [-5.816, 1.858, -15.948], [-2.904, 0.192, -14.895], [-4.374, 2.88, -14.812], [-8.622, 0.207, -14.822], [-10.109, 2.972, -14.854], [-1.165, 0.786, -13.779], [-6.966, 0.661, -13.65], [-3.024, 3.952, -13.647], [-5.953, 3.429, -13.564], [-0.333, 3.424, -13.636], [-9.902, 1.321, -13.578], [-9.031, 4.08, -13.423], [-3.937, 1.275, -13.432], [-8.001, 2.236, -12.074], [-10.975, 5.142, -12.027], [-2.065, 2.34, -11.929], [-4.612, 4.845, -11.9], [-5.61, 1.863, -11.682], [-7.301, 4.562, -11.648], [-10.384, 2.742, -11.582], [-1.995, 5.141, -11.484], [-1.905, 1.47, -9.694], [0.03, 0.058, -9.659], [-3.873, 5.344, -9.628], [-9.6, 1.501, -9.688], [-7.663, 0.04, -9.53], [-5.713, 1.346, -9.437], [0.013, 4.077, -7.76], [-1.923, 2.718, -7.703], [-7.725, 4.085, -7.658], [-3.828, 4.07, -7.672], [-9.618, 2.714, -7.683], [-5.772, 2.784, -7.623], [-1.903, 1.353, -5.777], [-9.628, 1.351, -5.768], [-5.768, 1.358, -5.757], [0.001, -0.026, -5.796], [-7.699, 0.012, -5.754], [-3.832, 0.012, -5.768], [0.0, 4.08, -3.846], [-7.693, 4.08, -3.846], [-3.846, 4.08, -3.846], [-9.616, 2.72, -3.846], [-5.77, 2.72, -3.846], [-1.923, 2.72, -3.846], [-9.616, 1.36, -1.923], [-5.77, 1.36, -1.923], [-1.923, 1.36, -1.923], [-7.693, 0.0, -1.923], [-3.846, 0.0, -1.923], [0.0, 0.0, -1.923], [-7.693, 4.08, 0.0], [-3.846, 4.08, 0.0], [0.0, 4.08, 0.0], [-5.77, 2.72, 0.0], [-1.923, 2.72, 0.0], [-9.616, 2.72, 0.0], [-5.77, 1.36, 1.923], [-1.923, 1.36, 1.923], [-9.616, 1.36, 1.923], [-3.846, 0.0, 1.923], [0.0, 0.0, 1.923], [-7.693, 0.0, 1.923], [-3.846, 4.08, 3.846], [0.0, 4.08, 3.846], [-7.693, 4.08, 3.846], [-1.923, 2.72, 3.846], [-9.616, 2.72, 3.846], [-5.77, 2.72, 3.846], [-1.927, 1.36, 5.778], [-9.635, 1.364, 5.772], [-5.768, 1.363, 5.764], [-0.013, 0.002, 5.777], [-7.698, 0.024, 5.753], [-3.849, 0.001, 5.773], [-7.7, 4.077, 7.64], [-9.616, 2.761, 7.668], [-11.54, 4.113, 7.727], [-1.928, 2.725, 7.708], [-5.784, 2.736, 7.672], [-3.852, 4.066, 7.688], [-7.73, 5.405, 9.545], [-5.816, 1.337, 9.543], [-9.497, 1.509, 9.622], [-3.949, 5.367, 9.629], [-0.166, 5.352, 9.726], [-1.997, 1.506, 9.719], [-11.261, 1.733, 11.424], [-2.081, 5.188, 11.54], [-7.661, 4.527, 11.723], [-8.67, 2.225, 11.705], [-6.081, 1.961, 11.776], [-10.84, 4.46, 11.704], [-4.532, 4.655, 11.781], [-2.088, 2.547, 11.856], [-6.017, 3.759, 13.522], [-4.58, 1.02, 13.577], [-7.578, 0.928, 13.604], [-8.942, 3.672, 13.732], [-10.307, 0.951, 13.563], [-0.399, 3.673, 13.69], [-1.779, 0.959, 13.798], [-3.126, 3.763, 13.752], [-6.018, 0.087, 14.762], [-4.64, 2.772, 14.801], [-10.42, 2.723, 14.814], [-0.229, 0.041, 14.83], [-7.542, 4.56, 15.899], [-6.027, 1.843, 16.002], [-8.886, 1.838, 15.978], [-3.137, 1.839, 15.986], [-4.641, 4.57, 16.029], [-1.75, 4.573, 16.016], [-10.422, 4.505, 16.055], [-0.249, 1.802, 16.066], [-7.509, 2.784, 17.165], [-1.742, 2.768, 17.206], [-3.172, 0.067, 17.208], [-8.913, 0.042, 17.179], [-4.656, 1.002, 18.345], [-10.397, 0.985, 18.347], [-6.032, 3.715, 18.327], [-0.255, 3.714, 18.358], [-7.537, 1.02, 18.413], [-1.767, 1.007, 18.424], [-3.141, 3.729, 18.423], [-8.903, 3.732, 18.409], [-4.64, 2.781, 19.558], [-10.388, 2.764, 19.565], [-6.048, 0.052, 19.551], [-0.269, 0.047, 19.57], [-7.526, 4.557, 20.711], [-1.761, 4.546, 20.726], [-3.151, 1.837, 20.718], [-8.902, 1.827, 20.712], [-4.645, 4.553, 20.782], [-10.403, 4.539, 20.777], [-6.032, 1.824, 20.78], [-0.262, 1.823, 20.781], [-7.51, 2.782, 21.937], [-1.746, 2.781, 21.94], [-3.164, 0.059, 21.939], [-8.922, 0.068, 21.937], [-4.659, 1.001, 23.077], [-10.422, 1.004, 23.077], [-6.022, 3.725, 23.074], [-0.247, 3.715, 23.092], [-7.525, 1.001, 23.168], [-1.766, 1.003, 23.15], [-3.155, 3.708, 23.162], [-8.898, 3.735, 23.154], [-4.659, 2.766, 24.321], [-10.39, 2.766, 24.303], [-6.027, 0.046, 24.325], [-0.272, 0.036, 24.301]]}}], "notes_on_the_results": {"notes": ["the search could add or remove atoms at the chemical potentials given, as if from a reservoir, and the interface energy includes what that gained; had the two crystals been their only source, with pure elements left over, the same cells would give 1.19 J/m², or less if those elements reacted in turn"]}, "run_times": ["structure search with the learned potential PET-MAD, 4 runs (92 to 226 atoms): 650 to 1,172 s each on 16 vCPUs (AMD EPYC).", "r²SCAN relaxation in our DFT code, 2 runs (92 to 162 atoms): 65 to 376 s each on 16 vCPUs (AMD EPYC).", "r²SCAN single point in our DFT code (92 atoms): 174 s on 16 vCPUs (AMD EPYC).", "r²SCAN single point in our DFT code (162 atoms): 280 s on 16 vCPUs (Intel Xeon)."]}